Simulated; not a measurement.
{"formula": "SrBAsO5", "space_group": "P3_121", "property": "refractive index and optical absorption", "method": {"name": "r²SCAN by independent particles, moved to HSE06's gap, without excitons, local fields, phonons or spin–orbit coupling", "program": "dft", "known_error": "In our tests on 54 crystals with direct gaps over 1.2 eV, it missed the refractive index measured below the gap by 3% on average, while Abbe numbers were about a quarter too high, and absorption near the edge was often only half the measured."}, "notes": ["The remaining notes are on the crystal's structure and ground state.", "The gap in r²SCAN is typically 20 to 30% too narrow, by our tests."], "structure": {"cell": {"a": 7.049, "c": 6.962}, "sites": [["Sr", "3a", 0.3934, 0, "1/3"], ["B", "3a", 0.8988, 0, "1/3"], ["As", "3b", 0.4105, 0, "5/6"], ["O", "3b", 0.9686, 0, "5/6"], ["O", "6c", 0.1452, 0.6, 0.3283], ["O", "6c", 0.1529, 0.337, 0.0235]], "relaxed_in": "r²SCAN", "starting_structure": "a guess, made by putting other elements into another crystal's structure, and relaxing or resizing it with learned potentials"}, "values": {"refractive_index_at_long_wavelengths": 1.69, "electronic_permittivity": 2.87, "refractive_index_at_589_nm": 1.71, "refractive_index_at_589_nm_by_polarisation": {"across c": 1.7, "along c": 1.73}, "birefringence_at_long_wavelengths": 0.033, "birefringence_at_589_nm": 0.034, "abbe_number": 65, "onset_of_direct_absorption_at_1_per_μm_eV": 6.49, "onset_above_band_gap_eV": 0.97, "onset_of_direct_absorption_at_10_per_μm_eV": 7.25, "direct_absorption_at_589_nm_per_μm": 0, "efficiency_of_an_ideal_solar_cell_0.5_μm_thick_by_direct_absorption_percent": 0.0}, "ground_state": {"method": "r²SCAN", "program": "dft", "energy_above_hull_meV_per_atom": 0, "magnetic_order": "none"}, "notes_on_the_results": {"notes": ["Every transition is moved up by 1.25 eV, which makes the least direct gap 5.52 eV, as in HSE06. That is also its band gap.", "The transition across r²SCAN's least direct gap, at Γ, is weak: its Kane energy 2|p|²/m is 0.02 eV, as a mean over polarisations (0.00 across c and 0.07 along c). The first transition at that point whose mean Kane energy is 1 eV or more lies 0.90 eV higher.", "Direct absorption that is under 1 per μm, but can still matter in a thick piece, begins at the least direct gap of 5.52 eV.", "The polarisations' onsets lie close together: their spread, from where one reaches 1 per μm to where all do, is 0.04 eV.", "Up to 13 eV, the mean ε₂, smoothed, has peaks of 1.8 at 8.2 eV, 2.6 at 10.1 eV and 4.4 at 11.7 eV.", "The onsets share the error of HSE06's gap. In our tests on crystals other than halides to which it gave 4 to 6 eV, HSE06 missed 14 measured band gaps by 0.4 eV on average, nearly always too narrow, and 28 edges of absorption by as much, either way."]}, "run_times": {"this_property": ["HSE06 single point with band energies (24 atoms, 18 k-points, bands at 2 k-points): 36 s on 16 vCPUs (AMD EPYC).", "r²SCAN single point with independent-particle optics, 2 runs (24 atoms, 4×4×4 k-mesh): 36 s (1 k-point for the optics, 55 empty bands) and 27 min (82 empty bands) on 4 vCPUs (AMD EPYC).", "Together these used 2.0 vCPU-hours."]}}